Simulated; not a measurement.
{"formula": "Y4PtTe2S", "space_group": "P2/m", "property": "electric field gradients and quadrupole couplings", "method": {"name": "r²SCAN+rVV10", "program": "dft", "known_error": "In our tests on 74 crystals, 83 quadrupole couplings of various elements lay typically 10% from the measured ones, and within 25% four times in five, though small ones can be far off."}, "notes": ["The gradients are for atoms at rest. Vzz is the tensor's principal value of largest size. A coupling is the size of eQVzz/h, for the isotope's tabulated quadrupole moment Q (Stone, IAEA, INDC(NDS)-0833, 2021). A site's number counts its element's sites in the structure's order.", "Spin–orbit coupling is left out, which can move the gradients at and beside Pt and Te. In our tests it moved some heavy elements' by next to nothing, and Bi's in Bi₂Se₃ by over half."], "caution": "Some of these results are doubtful; see the notes after them.", "structure": {"cell": {"a": 7.281, "b": 4.082, "c": 7.428, "beta": 108.88}, "sites": [["Y", "2m", 0.2611, 0, 0.7838], ["Y", "2n", 0.2269, 0.5, 0.2095], ["Pt", "1a", 0, 0, 0], ["Te", "1f", 0, 0.5, 0.5], ["Te", "1g", 0.5, 0, 0.5], ["S", "1e", 0.5, 0.5, 0]], "relaxed_in": "r²SCAN+rVV10", "starting_structure": "a calculated one from the Alexandria database"}, "values": {"sites": {"Y1": {"Vzz_1e21_V_per_m2": -4.94, "asymmetry": 0.19}, "Y2": {"Vzz_1e21_V_per_m2": 2.53, "asymmetry": 0.72}, "Pt": {"Vzz_1e21_V_per_m2": null}, "Te1": {"Vzz_1e21_V_per_m2": 5.35, "asymmetry": 0.04}, "Te2": {"Vzz_1e21_V_per_m2": 7.82, "asymmetry": 0.25}, "S": {"Vzz_1e21_V_per_m2": -1.07, "asymmetry": 0.06, "Vzz_axis": "at 68° to its shortest bond (to Y)", "isotope": "33S", "quadrupole_coupling_size_MHz": 1.8, "highest_NQR_line_MHz": 0.899}}}, "ground_state": {"method": "r²SCAN+rVV10", "program": "dft", "energy_above_hull_meV_per_atom": 40, "magnetic_order": "none"}, "notes_on_the_results": {"notes": ["In 10²¹ V/m², Vzz comes out as −37.3 (asymmetry 0.09) at Pt. That isn't given as a value, since it's what is left of large parts that cancel, on which our codes have disagreed.", "By Löwdin's projections, S's p orbital along the axis of Vzz holds 1.59 electrons, and the two across it 1.59 each on average. These counts move charge from anions to cations, so they compare only between sites with like neighbours, and to about 0.03 electron. In our tests an imbalance of under 0.2 electron followed the gradient poorly.", "At Y1, Y2, Te1 and Te2, a coarser mesh of k-points may change the gradient by up to a quarter, or by 0.04 × 10²¹ V/m² where it is small."]}, "run_times": {"this_property": ["r²SCAN+rVV10 single point with electric field gradients, 2 runs (8 atoms): 19 s (936 k-points) and 35 s (1,936 k-points) on 16 vCPUs (AMD EPYC).", "r²SCAN+rVV10 single point (8 atoms, 420 k-points): 14 s on 16 vCPUs (AMD EPYC).", "Together these used 18 vCPU-minutes."]}}